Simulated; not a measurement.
{"material": "Ag(111) on TiAl-ended Ti₃AlN(001) (antiperovskite structure)", "family": "metal films on conducting carbides and nitrides", "design": {"metal": "Ag(111)", "substrate": "Ti3AlN(001):TiAl"}, "interface": "Ag(111) on TiAl-ended Ti₃AlN(001) (antiperovskite structure)", "metal_structure": "fcc", "model": "A clean film on a clean face, at 0 K. It is strained to a common cell with at least six of its atoms to a layer, and never to a smaller one or a multiple of that, even where the two lattices match, so it usually meets the face at many different sites. The work of adhesion is the work to part them, or twice the metal's surface energy if that is less. The contact angle follows from it by the Young–Dupré equation.", "method": "r²SCAN+rVV10 with PAW at 450 eV, in the DFT code. The learned potential PET-MAD searched for the face's reconstruction and the film's placing, and DFT relaxed the lowest that it found, with the ceramic's lower half held and the film's outer layers rigid. There is no dipole correction. Each material's crystal and surface energy, and an insulator's band edges, were calculated once beforehand, and aren't among this design's timed runs.", "check_against_measurements": {"summary": "The work of adhesion was compared with published wetting, mostly read at second hand (Samsonov 1980, Xiao 1996, Nicholas 1998, Frage 2002, and others). Nearly all is of liquid drops, whose works were divided by 0.78, the median ratio of the liquids' measured tensions to the calculated surface energies. Only six pairs on these crystals were scored, too few for a verdict. Changes between Ag, Cu, Co and Ni on TiN were 0.89 J/m² off, against 1.68 for predicting none. The one change of substrate was 2.7 J/m² off, against a single doubtful angle for Co on ZrN, so the least change is supported only for a change of metal. On TiN and TiC, Ag, Cu, Co and Sn came out 0.5 to 1.2 J/m² too high. Pairs that reacted in the laboratory or were disputed were left out, though some are allowed here, such as Co on TiC. The angle was not scored, and the height is unchecked. Those six are all on the rock salt structure. Two that were found later, Cu on Mo₂C and Ag on Ti₂SnC, were missed by 0.1 and 0.2 J/m². The second was calculated to wet fully, so its value is just twice silver's surface energy. The other structures are unchecked, as are films of Sb, Bi and compounds.", "properties": {"work of adhesion": {"bar": "missed, with an error in a change of 1.30 J/m² where at most 0.45 was allowed, on 4 independent changes where 8 were needed", "least_change_taken_as_resolved": "1.5 J/m²"}}}, "warnings": ["This face's ending names its highest atoms, or an ionic crystal's highest cation, which needn't make up its whole outer plane."], "work_of_adhesion_J_per_m2": 2.48, "work_to_part_J_per_m2": 2.5, "work_to_part_before_sides_relax_J_per_m2": 2.59, "work_to_part_by_PET_MAD_J_per_m2": 2.01, "given_back_as_sides_relax_J_per_m2": {"film": 0.07, "ceramic": 0.01}, "contact_angle_degrees": 0, "metal_surface_energy_J_per_m2": 1.24, "ceramic_surface_energy_mean_of_both_faces_J_per_m2": 2.02, "first_layer_above_highest_ceramic_atom_angstrom": 2.34, "first_layer_to_nearest_ceramic_atom": {"Ag–Ti": {"least_angstrom": 2.68, "mean_angstrom": 2.9, "film_atoms": 12, "film_atoms_near_the_least": 10, "near_means_within_angstrom": 0.35}, "Ag–Al": {"least_angstrom": 2.56, "mean_angstrom": 2.9, "film_atoms": 12, "film_atoms_near_the_least": 10, "near_means_within_angstrom": 0.35}, "Ag–N": {"least_angstrom": 4.6, "mean_angstrom": 4.73, "film_atoms": 12, "film_atoms_near_the_least": 10, "near_means_within_angstrom": 0.35}}, "in_the_top_angstrom_of_a_cell_of_the_bare_face": "1 Ti and 1 Al", "area_angstrom2": 84.2, "film_principal_strains": [0.0072, -0.0308], "angle_as_laid_between_film_shortest_in_plane_bond_and_face_shortest_repeat_degrees": 14.0, "k_mesh": [5, 2, 1], "crystals": ["Ti₃AlN is indexed in Pm-3m, with a = 4.105 Å, as DFT relaxed it. It started from the Materials Project's entry mp-10675, which PET-MAD relaxed first."], "structure_relaxed_by_PET_MAD": {"cell_angstrom": [[4.105, 4.105, 0.0], [-8.209, 12.314, 0.0], [0.0, 0.0, 26.955]], "elements": ["Ti", "Ti", "Ti", "Ti", "Ti", "Al", "Al", "Al", "Al", "Al", "Ti", "Ti", "Ti", "Ti", "Ti", "Ti", "Ti", "Ti", "Ti", "Ti", "N", "N", "N", "N", "N", "Ti", "Ti", "Ti", "Ti", "Ti", "Al", "Al", "Al", "Al", "Al", "Ti", "Ti", "Ti", "Ti", "Ti", "Ti", "Ti", "Ti", "Ti", "Ti", "N", "N", "N", "N", "N", "Ag", "Ag", "Ag", "Ag", "Ag", "Ag", "Ag", "Ag", "Ag", "Ag", "Ag", "Ag", "Ag", "Ag", "Ag", "Ag", "Ag", "Ag", "Ag", "Ag", "Ag", "Ag", "Ag", "Ag", "Ag", "Ag", "Ag", "Ag", "Ag", "Ag", "Ag", "Ag", "Ag", "Ag", "Ag", "Ag", "Ag", "Ag", "Ag", "Ag", "Ag", "Ag", "Ag", "Ag", "Ag", "Ag", "Ag", "Ag"], "positions_angstrom": [[-2.005, 6.133, 11.792], [-2.057, 10.213, 11.829], [-6.126, 10.281, 11.84], [2.001, 2.056, 11.834], [2.017, 6.219, 11.791], [-4.084, 8.152, 11.73], [-4.086, 12.334, 11.838], [-4.16, 16.441, 11.722], [0.012, 4.113, 11.798], [-0.002, 8.229, 11.793], [-2.046, 8.208, 9.764], [-2.06, 12.311, 9.81], [-6.152, 12.315, 9.806], [2.038, 4.105, 9.768], [-2.049, 4.107, 9.779], [-4.11, 6.142, 9.764], [-4.109, 10.261, 9.804], [-4.112, 14.357, 9.81], [-0.006, 2.059, 9.766], [-0.003, 6.159, 9.779], [-2.053, 6.156, 9.752], [-2.057, 10.26, 9.774], [-6.161, 10.261, 9.776], [2.048, 2.052, 9.776], [2.047, 6.161, 9.752], [-2.052, 6.157, 7.698], [-2.052, 10.262, 7.698], [-6.157, 10.262, 7.698], [2.052, 2.052, 7.698], [2.052, 6.157, 7.698], [-4.105, 8.209, 7.698], [-4.105, 12.314, 7.698], [0.0, 0.0, 7.698], [0.0, 4.105, 7.698], [0.0, 8.209, 7.698], [-2.052, 8.21, 5.819], [-2.052, 12.314, 5.819], [-6.157, 12.314, 5.819], [2.052, 4.105, 5.819], [-2.052, 4.105, 5.819], [-4.104, 6.157, 5.82], [-4.104, 10.262, 5.82], [-4.104, 14.366, 5.82], [0.0, 2.052, 5.82], [0.0, 6.157, 5.82], [-2.052, 6.158, 5.5], [-2.052, 10.262, 5.5], [-6.156, 10.262, 5.5], [2.053, 2.053, 5.5], [2.053, 6.158, 5.5], [-4.361, 18.885, 14.072], [-3.662, 16.179, 14.246], [-11.267, 25.765, 14.299], [-8.534, 25.158, 14.235], [-7.89, 22.395, 14.066], [-7.154, 19.651, 14.229], [-2.304, 20.917, 14.087], [-1.62, 18.234, 14.502], [-9.168, 27.859, 14.261], [-6.475, 27.202, 14.471], [-5.818, 24.446, 14.056], [-5.048, 21.652, 14.246], [-3.911, 20.498, 16.652], [-3.266, 17.774, 16.713], [-10.761, 27.357, 16.678], [-8.032, 26.644, 16.74], [-7.326, 23.913, 16.611], [-6.649, 21.195, 16.65], [-5.979, 18.461, 16.589], [-1.179, 19.859, 16.722], [-8.69, 29.383, 16.773], [-10.049, 24.626, 16.75], [-5.262, 25.951, 16.668], [-4.606, 23.237, 16.655], [-3.429, 22.067, 19.102], [-2.745, 19.331, 19.102], [-2.061, 16.594, 19.102], [-7.534, 28.224, 19.102], [-6.85, 25.488, 19.102], [-6.165, 22.751, 19.102], [-5.481, 20.015, 19.102], [-4.797, 17.278, 19.102], [-4.113, 14.542, 19.102], [-9.586, 26.172, 19.102], [-8.902, 23.435, 19.102], [-8.218, 20.699, 19.102], [-4.341, 18.875, 21.455], [-3.657, 16.138, 21.455], [-11.182, 25.716, 21.455], [-8.446, 25.032, 21.455], [-7.762, 22.295, 21.455], [-7.078, 19.559, 21.455], [-2.289, 20.927, 21.455], [-1.605, 18.19, 21.455], [-9.13, 27.768, 21.455], [-6.393, 27.084, 21.455], [-5.709, 24.348, 21.455], [-5.025, 21.611, 21.455]]}, "structure_relaxed_by_DFT": {"cell_angstrom": [[4.105, 4.105, 0.0], [-8.209, 12.314, 0.0], [0.0, 0.0, 26.955]], "elements": ["Ti", "Ti", "Ti", "Ti", "Ti", "Al", "Al", "Al", "Al", "Al", "Ti", "Ti", "Ti", "Ti", "Ti", "Ti", "Ti", "Ti", "Ti", "Ti", "N", "N", "N", "N", "N", "Ti", "Ti", "Ti", "Ti", "Ti", "Al", "Al", "Al", "Al", "Al", "Ti", "Ti", "Ti", "Ti", "Ti", "Ti", "Ti", "Ti", "Ti", "Ti", "N", "N", "N", "N", "N", "Ag", "Ag", "Ag", "Ag", "Ag", "Ag", "Ag", "Ag", "Ag", "Ag", "Ag", "Ag", "Ag", "Ag", "Ag", "Ag", "Ag", "Ag", "Ag", "Ag", "Ag", "Ag", "Ag", "Ag", "Ag", "Ag", "Ag", "Ag", "Ag", "Ag", "Ag", "Ag", "Ag", "Ag", "Ag", "Ag", "Ag", "Ag", "Ag", "Ag", "Ag", "Ag", "Ag", "Ag", "Ag", "Ag", "Ag", "Ag"], "positions_angstrom": [[-2.009, 6.131, 11.787], [-2.031, 10.259, 11.8], [-6.122, 10.249, 11.838], [2.035, 2.082, 11.811], [2.016, 6.216, 11.79], [-4.053, 8.172, 11.736], [-4.092, 12.328, 11.815], [-4.136, 16.459, 11.726], [0.009, 4.121, 11.791], [-0.001, 8.231, 11.782], [-2.034, 8.213, 9.743], [-2.048, 12.318, 9.782], [-6.153, 12.32, 9.783], [2.053, 4.112, 9.752], [-2.056, 4.111, 9.756], [-4.098, 6.162, 9.742], [-4.1, 10.263, 9.778], [-4.103, 14.371, 9.781], [0.002, 2.071, 9.75], [0.004, 6.157, 9.754], [-2.046, 6.161, 9.747], [-2.047, 10.267, 9.757], [-6.154, 10.267, 9.767], [2.055, 2.058, 9.763], [2.054, 6.165, 9.748], [-2.052, 6.157, 7.698], [-2.052, 10.262, 7.698], [-6.157, 10.262, 7.698], [2.052, 2.052, 7.698], [2.052, 6.157, 7.698], [-4.105, 8.209, 7.698], [-4.105, 12.314, 7.698], [0.0, 0.0, 7.698], [0.0, 4.105, 7.698], [0.0, 8.209, 7.698], [-2.052, 8.21, 5.819], [-2.052, 12.314, 5.819], [-6.157, 12.314, 5.819], [2.052, 4.105, 5.819], [-2.052, 4.105, 5.819], [-4.104, 6.157, 5.82], [-4.104, 10.262, 5.82], [-4.104, 14.366, 5.82], [0.0, 2.052, 5.82], [0.0, 6.157, 5.82], [-2.052, 6.158, 5.5], [-2.052, 10.262, 5.5], [-6.156, 10.262, 5.5], [2.053, 2.053, 5.5], [2.053, 6.158, 5.5], [-4.396, 18.888, 14.013], [-3.722, 16.178, 14.236], [-11.328, 25.766, 14.228], [-8.6, 25.158, 14.21], [-7.936, 22.401, 13.98], [-7.2, 19.657, 14.189], [-2.351, 20.92, 14.025], [-1.676, 18.233, 14.449], [-9.229, 27.862, 14.21], [-6.54, 27.2, 14.4], [-5.868, 24.451, 13.974], [-5.091, 21.654, 14.226], [-3.906, 20.486, 16.574], [-3.265, 17.763, 16.648], [-10.758, 27.338, 16.59], [-8.031, 26.632, 16.662], [-7.322, 23.902, 16.514], [-6.651, 21.189, 16.582], [-5.977, 18.451, 16.492], [-1.18, 19.843, 16.648], [-8.688, 29.367, 16.678], [-10.051, 24.609, 16.658], [-5.264, 25.946, 16.564], [-4.606, 23.232, 16.587], [-3.413, 22.058, 18.964], [-2.729, 19.321, 18.964], [-2.045, 16.585, 18.964], [-7.518, 28.215, 18.964], [-6.834, 25.478, 18.964], [-6.15, 22.742, 18.964], [-5.466, 20.005, 18.964], [-4.782, 17.269, 18.964], [-4.097, 14.532, 18.964], [-9.57, 26.162, 18.964], [-8.886, 23.426, 18.964], [-8.202, 20.69, 18.964], [-4.325, 18.865, 21.317], [-3.641, 16.129, 21.317], [-11.167, 25.706, 21.317], [-8.43, 25.022, 21.317], [-7.746, 22.286, 21.317], [-7.062, 19.549, 21.317], [-2.273, 20.918, 21.317], [-1.589, 18.181, 21.317], [-9.114, 27.759, 21.317], [-6.378, 27.075, 21.317], [-5.694, 24.338, 21.317], [-5.01, 21.602, 21.317]]}, "work_of_adhesion_is_capped": "The calculated work to part is larger than the metal's own work of cohesion, so the work of adhesion is the latter. The work to part is the interface's, and a margin of under about 0.1 J/m² doesn't settle which would break first.", "run_times": ["search of a film's placings with PET-MAD (98 atoms): 51 s on 16 vCPUs (AMD EPYC).", "r²SCAN+rVV10 relaxation of a slab, 5 runs (48 to 98 atoms): 29 to 187 s each on 16 vCPUs (AMD EPYC, Intel Xeon)."]}